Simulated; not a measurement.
{"formula": "Rh2MnSn", "space_group": "I4/mmm", "property": "relaxed structure and ground state", "method": {"name": "vdW-DF3-opt2", "program": "VASP 6.6.1", "in_general": "The crystal is relaxed with density functional theory in VASP, a plane-wave PAW code, using vdW-DF3-opt2, a nonlocal van der Waals functional, with spin. DFT starts from a learned potential's guess (PET-MAD or PET-OMat) where that lies near the starting structure, and from the starting structure too where the guess goes far. A few collinear magnetic orders are tried wherever a moment survives, and the relaxation keeps the starting symmetry unless such an order lowers it. All this is at 0 K, for perfectly ordered crystals, without zero-point energy, spin–orbit coupling or a Hubbard U. VASP gives the energies, forces and stresses, and our own optimiser moves the atoms and the cell, with the stress corrected for the finite cutoff.", "caveats": ["This functional's exchange is a GGA's, which makes a magnetic insulator's gap far too narrow, or closes it. In our test rev-vdW-DF2 gave NiCl₂ 1.0 eV, where HSE06 gave 4.2."]}, "notes": ["This functional's exchange is a GGA's, which makes a magnetic insulator's gap far too narrow, or closes it. In our test rev-vdW-DF2 gave NiCl₂ 1.0 eV, where HSE06 gave 4.2."], "values": {"volume_Å3_per_atom": 15.14, "density_g_per_cm3": 10.41, "formation_energy_eV_per_atom": -0.395, "band_gap_eV": 0.0, "magnetic_order": "antiferromagnetic", "net_spin_moment_μB_per_formula_unit": 0.0, "largest_atomic_spin_moment_μB": 3.68}, "structure": {"cell": {"a": 4.188, "c": 6.907}, "sites": [["Rh", "4d", 0, 0.5, 0.25], ["Mn", "2a", 0, 0, 0], ["Sn", "2b", 0, 0, 0.5]], "relaxed_in": "vdW-DF3-opt2", "starting_structure": "a measured one from the Crystallography Open Database", "before_relaxation": {"space_group": "Fm-3m", "cell": {"a": 6.242}, "sites": [["Rh", "8c", 0.25, 0.25, 0.25], ["Mn", "4a", 0, 0, 0], ["Sn", "4b", 0.5, 0.5, 0.5]]}}, "measured": ["The calculation began from the structure of COD 1539535 (Suits, Solid State Communications 18, 423, 1976)."], "notes_on_the_results": {"notes": ["Relaxed Rh₂MnSn: space group I4/mmm, 4 atoms in the primitive cell, 15.14 Å³ per atom, 10.41 g/cm³", "The crystal began in space group Fm-3m with 4 atoms in the primitive cell, and lost some of that symmetry.", "Neighbours: Rh has 4 Mn at 2.71 Å, 4 Sn at 2.71 Å and 4 Rh at 2.96 Å [cuboctahedron]. Mn has 8 Rh at 2.71 Å and 4 Sn at 2.96 Å [cuboctahedron]. Sn has 8 Rh at 2.71 Å and 4 Mn at 2.96 Å [cuboctahedron].", "Formation energy: −0.395 eV per atom, from fcc Rh (space group Fm-3m), antiferromagnetic fcc Mn (space group Fm-3m, not its usual form) and white Sn (space group I4_1/amd; vdW-DF3-opt2 puts this form 13 meV per atom lower than grey Sn).", "Magnetism: antiferromagnetic, with no net moment. Spins are parallel out to 4.19 Å, and opposed in all of the Mn–Mn pairs at 4.55 Å and in none at 5.92 Å. The spins form alternating (001) layers, 3.5 Å apart. In the usual cubic axes of the undistorted crystal, they are (100) layers. The moments within atomic spheres, whose radii are about 0.4 of each atom's shortest bond and so grow with it, are Mn ±3.68 μB.", "This is the lowest state found from six collinear starts. On the structure to which parallel spins first relaxed, rougher runs with fewer k-points give the states these energies in meV per Mn, by the share of Mn–Mn pairs that are opposed: parallel, 0; 1/4 at 4.42 Å and half at 6.25 Å, +38; this order (2/3 at 4.42 Å and none at 6.25 Å), +51; 2/3 at 4.42 Å and 1/3 at 6.25 Å, +52. With each relaxed and with the full k-points, this state lies 46 meV per Mn below parallel spins. The list leaves out further states, from +61 up.", "This order ends lower than in the list, after a relaxation that strains the crystal by up to 10.1%.", "Parallel spins gain 15.6 meV per Mn by a distortion that changes the crystal's symmetry, to which an opposed order led, and the comparison allows for that.", "Band gap (vdW-DF3-opt2): none, so it is a metal. Its electrons could fill whole bands, but these overlap the next by at least 1.12 eV. The density of states at the Fermi level, averaged over about 0.1 eV, is 0.22 per eV per atom."]}, "run_times": {"this_calculation": ["VASP, vdW-DF3-opt2 single point, 10 runs (spin-polarised): from 28 s (4 atoms, 4×4×4 k-mesh, light settings) to 3.8 min (8 atoms, 384 k-points) on 16 vCPUs (AMD EPYC), summing to 16 min.", "VASP, vdW-DF3-opt2 single point, 2 runs (16 atoms, 128 k-points, spin-polarised, light settings): 3.4 to 3.6 min each on 32 vCPUs (AMD EPYC).", "The learned potential PET-OMat, finite-difference Hessian to precondition DFT's relaxation, 6 runs: from 9 s to 12 s (both of those: 8 atoms) on 4 vCPUs (AMD EPYC), summing to 67 s.", "VASP, vdW-DF3-opt2 relaxation, 6 runs (spin-polarised): from 80 s (4 atoms, 7×7×7 k-mesh, 3 steps) to 12 min (8 atoms, 150 k-points, 7 steps) on 16 vCPUs, summing to 35 min.", "VASP, vdW-DF3-opt2 single point with band energies (8 atoms, 384 k-points, bands at 123 k-points, spin-polarised): 5.9 min on 16 vCPUs (Intel Xeon).", "Together these used 19 vCPU-hours."]}}